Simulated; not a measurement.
{"formula": "SrZnPF", "space_group": "P4/nmm", "property": "point defect", "of": {"defect": "Sr vacancy"}, "method": {"name": "HSE06 supercell at one k-point, with the atoms held where r²SCAN left them after a search in PBEsol, and corrected for its size", "program": "VASP 6.6.1, with our DFT code for the band gap and the permittivities, and pydefect 0.10.1 for the correction"}, "notes": ["Charges from +2 to −2 were calculated, in a supercell of 64 atoms whose images lie 11.4 Å apart. There, at one mean-value k-point, away from Γ, VASP relaxed 21 defect structures with PBEsol, and then, with r²SCAN, the best at each charge that the defect held. A relaxation stops, often at its first step in the second functional, once it is predicted to gain under 4 meV more in the first or 8 meV in the second, and that gain is counted. One that runs out of steps may have up to 50 meV left. The size correction (after Kumagai and Oba) uses a static permittivity of 12.1 to 16.5 by axis.", "At a charge of 0 or above, the vacancy's holes can bond the anions around it in many ways. So further starting structures brought those anions together, or moved one towards the empty site. The most promising new structures, if any, were also relaxed in r²SCAN, and count where it finds them clearly lower. A still lower one isn't ruled out.", "A shallow level's depth isn't the hybrid's own, since the model takes its mass and permittivity from the study in r²SCAN.", "The remaining notes are on the crystal's structure and ground state.", "The gap in r²SCAN is typically 20 to 30% too narrow, by our tests."], "caution": "Some of these results are doubtful; see the notes after them.", "values": {"host_band_gap_eV": 1.71, "stable_charges": [0, -1, -2], "transition_levels": [{"charges": "0/-1", "above_valence_band_eV": 0.05, "below_conduction_band_eV": 1.66, "kind": "shallow acceptor"}, {"charges": "-1/-2", "above_valence_band_eV": 0.2, "below_conduction_band_eV": 1.51, "kind": "shallow acceptor"}]}, "structure": {"origin_choice": 2, "cell": {"a": 4.013, "c": 9.014}, "sites": [["Sr", "2c", 0.25, 0.25, 0.3412], ["Zn", "2a", 0.75, 0.25, 0], ["P", "2c", 0.25, 0.25, 0.8392], ["F", "2b", 0.75, 0.25, 0.5]], "relaxed_in": "r²SCAN", "starting_structure": "a measured one from the Crystallography Open Database"}, "ground_state": {"method": "r²SCAN", "program": "our DFT code", "energy_above_hull_meV_per_atom": 0, "magnetic_order": "none"}, "notes_on_the_results": {"notes": ["VASP then ran HSE06 on three of the defect's structures and on the perfect cell, with the atoms held. Those are the states that were stable in r²SCAN or might become so, and the hybrid hasn't tested any other charge. The valence-band top is the perfect cell's highest level, moved by r²SCAN's step from its k-point to the true top, and the gap of 1.7 eV is HSE06's by our DFT code.", "As the Fermi level rises through the gap, the defect's charge goes from 0 to −1, then −2. (0/−1) is shallow: no deeper state of its hole was found, and a hydrogen-like model with a calculated band mass of 0.83 free-electron masses binds it by roughly 0.051 eV. (−1/−2) is shallow: no deeper state of its hole was found, and a hydrogen-like model with a calculated band mass of 0.83 free-electron masses binds it by roughly 0.2 eV. No positive state was found to be stable in the gap.", "Counting from the valence-band top, the study from r²SCAN's energies, in the same gap, has (0/−1) shallow, about 0.051 eV from the valence-band top by a hydrogen-like model; (−1/−2) shallow, about 0.2 eV from the valence-band top by a hydrogen-like model.", "At a charge of −2, its 4 nearest F (at first 2.46 Å away) move about 0.2 Å outwards.", "In HSE06 some of the charge is in a band at a charge of −1, so that state is left out.", "These further numbers aren't settled. A state at a charge of −1 isn't counted, since some of the charge is in a band. If it is counted, then by HSE06's own states, at 0, −1 and −2, (−1/−2) lies 0.39 eV above the valence-band top. The energy of so spread a hole depends on the cell. At its one k-point, the perfect crystal's highest filled level lies 0.05 eV below the valence-band top, and the hole gains up to 0.11 eV by exchange with itself."], "on_the_method": {"known_error": "This sort of defect wasn't checked systematically, but donors' levels deeper than 0.1 eV were 0.3 eV from measured ones on average, and anion vacancies' 0.5 eV."}}, "run_times": {"this_property": ["Our DFT code, r²SCAN single point (8 atoms, 64 k-points): 5 s on 4 vCPUs (AMD EPYC).", "Our DFT code, HSE06 single point (8 atoms, 147 k-points): 21 s on 16 vCPUs (AMD EPYC).", "Our DFT code, r²SCAN single point with band energies (8 atoms, 128 k-points, bands at 4 k-points): 7 s on 4 vCPUs (AMD EPYC).", "Our DFT code, r²SCAN DFPT Γ-point phonons, permittivity and Born charges with their ground state (8 atoms, 144 k-points, 1,152-point k-mesh for the density and further k-points of its own for the field's response): 47 s on 16 vCPUs (AMD EPYC).", "pydefect, finite-size charge corrections, 18 runs: 2 to 4 s each on 4 vCPUs, summing to 45 s.", "Its runs, timed or not, include those on the perfect crystal, and the semilocal search for the defect's structures."]}}